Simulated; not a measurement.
{"material": "HfO2, as a (011) film at +2% biaxial strain", "series": ["HfO2, in a cell of 32 formula units, as a film at +2% strain: the film's plane changes", "Fluorite oxides, in a cell of 32 formula units, as a (011) film at +2% strain: the host changes", "HfO2, in a cell of 32 formula units, as a (011) film: the strain changes"], "method": "Plane-wave PAW DFT in our DFT code, with static nuclei, in a neutral periodic cell of 32 formula units, Hf32O64. Structures were searched with the learned potential PET-MAD, which also proposed the steps, and relaxed on r²SCAN+rVV10's forces at the k-point (¼, ¼, ¼). Values in r²SCAN, PBEsol and LDA are each relaxed again in that functional, on its own lattice, and HSE06's are single points on the r²SCAN+rVV10 structures. Energies, gaps and charges are taken on four k-points that include Γ, after a search for lower electronic states, which also tries spin in the main method, and in the others if the gap is narrow. A gap is between the last filled and the first empty level there, a defect's included. The smooth cutoff is centred at 570 eV, or 510 eV in HSE06. The film is a bulk cell with no surfaces, whose plane is held at this strain from the same composition's stress-free polar phase (positive is tensile). It can stretch and shear out of that plane. The polar phase's long axis is a, its polar and spacer layers alternate along b, and its polar axis is c. Space groups are those of the pure oxides. Each phase was tested for a plateau by relaxing its atoms further, towards 0.001 eV/Å, and then its cell if they moved, and any fall of over 0.5 meV per formula unit was kept. Coordinations are Hoppe's effective ones, with their weighted bond lengths. Each rival phase is clamped to the same plane, in the lowest of the orientations that fit it best. The polar phase has the film's named orientation, and is listed again in its own lowest one, which is the fair match for its rivals. Lattices are in the first one's axes. The other methods keep the main one's orientations, which needn't be their lowest, as the functionals differ in how far they favour a denser one. A phase that wasn't found may last in an orientation that fits less well. Two cells' levels are lined up by the mean electrostatic potential at their O atoms. There is no vibrational, surface or interface energy.", "known_errors": ["The checks against measurements give mean differences, for r²SCAN+rVV10 unless another method is named. Our marks were set beforehand. A value's is in brackets, and changes between compositions or stresses have to be within 50% of their size, with 80% going the right way.", "The polar phase's lattice constants, against measured ones of HfO2 with Ce, Y or Zr and of ZrO2: 0.6% off on 16 values (mark 1%). This met our marks.", "The HSE06 gap, against a film of Hf0.5Zr0.5O2: 6% too high on 1 value (mark 10%). This met our marks.", "The tetragonal phase's energy over the monoclinic's at 0 K, against the heats of that change in hot HfO2 and ZrO2: 28% too high on 2 values (mark 30%); the change is 98% off. This missed our marks.", "Whether the dopants with which one lab found a high remanent polarisation (Y, La, Sr, Ba, Nd, Sm and Er) favour polar over monoclinic HfO2, at 6.25%, more than those with a low one (Al, Ga, In, Mg, Co and Ni): 42 of 42 pairs go the right way. This met our marks. The order within either group wasn't tested.", "Which way HfO2's phases move with more Y, Sr, Ba, Mg or Ce, against experiment: 5 of 6 go the right way. This met our marks. The wrong one is Mg's.", "Other dopants weren't checked, nor the effects of vacancies or strain.", "VASP's r²SCAN+rVV10 differs by 6% on 23 energies (of 36 meV per formula unit on average).", "In undoped crystals, on 33 energies (of 47 meV per formula unit on average), the differences from the RPA are 6% for r²SCAN+rVV10, 33% for r²SCAN, 13% for PBEsol, 35% for LDA and 50% for HSE06.", "A doped cell's stress-free phases are searched twice, the second time harder. So a lower form may remain.", "Another quasi-random arrangement of the dopants changed 84 energies between phases by 24% on average, and 28 meV per formula unit at most."], "doubts": ["Some of these results are doubtful; see the notes after them."], "lowest_of_these": {"r²SCAN+rVV10": "antipolar", "r²SCAN": "antipolar or polar or best-oriented polar (within 2 meV)", "PBEsol": "antipolar", "LDA": "antipolar"}, "phases": {"polar orthorhombic (Pca2₁)": {"search": "PET-MAD relaxed 1 start, of which 1 kept this phase, and r²SCAN+rVV10 refined 1.", "r²SCAN+rVV10": {"a_b_c_A": [5.336, 5.024, 5.063], "angles_deg": [92.0, 90.0, 90.0], "volume_per_cation_site_A3": 33.91, "by_element": {"Hf": {"coordination": 6.7, "bond_A": 2.141, "bader_charge_e": 2.73}, "O": {"coordination": 3.4, "bond_A": 2.141, "bader_charge_e": -1.37}}, "mean_anion_shifts_from_fluorite_A": {"tetragonal_along_a": 0.369, "polar_along_c": 0.267, "antipolar_along_c": 0.276}, "mean_stress_in_the_plane_GPa": 7.2}, "r²SCAN": {"a_b_c_A": [5.352, 5.037, 5.08], "angles_deg": [92.0, 90.0, 90.0]}, "PBEsol": {"a_b_c_A": [5.333, 5.023, 5.06], "angles_deg": [92.0, 90.0, 90.0]}, "LDA": {"a_b_c_A": [5.286, 4.981, 5.013], "angles_deg": [92.1, 90.0, 90.0]}, "gap_eV": {"r²SCAN+rVV10": 4.94, "r²SCAN": 4.98, "PBEsol": 4.35, "LDA": 4.32}}, "monoclinic (P2₁/c)": {"search": "PET-MAD relaxed 6 starts, of which 6 kept this phase, and r²SCAN+rVV10 refined 4.", "r²SCAN+rVV10": {"a_b_c_A": [5.336, 5.012, 4.895], "angles_deg": [94.2, 90.0, 90.0], "volume_per_cation_site_A3": 32.64, "by_element": {"Hf": {"coordination": 6.7, "bond_A": 2.123, "bader_charge_e": 2.72}, "O": {"coordination": 3.4, "bond_A": 2.12, "bader_charge_e": -1.36}}, "mean_stress_in_the_plane_GPa": -4.1}, "r²SCAN": {"a_b_c_A": [5.352, 5.035, 4.902], "angles_deg": [94.2, 90.0, 90.0]}, "PBEsol": {"a_b_c_A": [5.333, 5.016, 4.888], "angles_deg": [94.2, 90.0, 90.0]}, "LDA": {"a_b_c_A": [5.286, 4.963, 4.853], "angles_deg": [94.2, 90.0, 90.0]}, "gap_eV": {"r²SCAN+rVV10": 4.76, "r²SCAN": 4.73, "PBEsol": 4.11, "LDA": 4.13}}, "antipolar orthorhombic (Pbca)": {"search": "PET-MAD relaxed 2 starts, of which 2 kept this phase, and r²SCAN+rVV10 refined 2.", "r²SCAN+rVV10": {"a_b_c_A": [5.336, 4.996, 5.067], "angles_deg": [92.3, 90.0, 90.0], "volume_per_cation_site_A3": 33.74, "by_element": {"Hf": {"coordination": 6.8, "bond_A": 2.151, "bader_charge_e": 2.73}, "O": {"coordination": 3.5, "bond_A": 2.149, "bader_charge_e": -1.37}}, "mean_stress_in_the_plane_GPa": 9.4}, "r²SCAN": {"a_b_c_A": [5.352, 5.009, 5.081], "angles_deg": [92.3, 90.0, 90.0]}, "PBEsol": {"a_b_c_A": [5.333, 4.995, 5.064], "angles_deg": [92.3, 90.0, 90.0]}, "LDA": {"a_b_c_A": [5.286, 4.954, 5.019], "angles_deg": [92.3, 90.0, 90.0]}, "gap_eV": {"r²SCAN+rVV10": 4.78, "r²SCAN": 4.77, "PBEsol": 4.19, "LDA": 4.19}}, "tetragonal (P4₂/nmc)": {"search": "PET-MAD relaxed 1 start, of which 0 kept this phase, and r²SCAN+rVV10 refined 1.", "r²SCAN+rVV10": {"a_b_c_A": [5.336, 5.034, 5.034], "angles_deg": [92.3, 90.0, 90.0], "volume_per_cation_site_A3": 33.77, "by_element": {"Hf": {"coordination": 6.1, "bond_A": 2.115, "bader_charge_e": 2.73}, "O": {"coordination": 3.1, "bond_A": 2.117, "bader_charge_e": -1.36}}, "mean_stress_in_the_plane_GPa": 3.1}, "r²SCAN": {"a_b_c_A": [5.352, 5.046, 5.046], "angles_deg": [92.3, 90.0, 90.0]}, "PBEsol": {"a_b_c_A": [5.333, 5.031, 5.031], "angles_deg": [92.3, 90.0, 90.0]}, "LDA": {"a_b_c_A": [5.286, 4.989, 4.988], "angles_deg": [92.3, 90.0, 90.0]}, "gap_eV": {"r²SCAN+rVV10": 4.79, "r²SCAN": 4.81, "PBEsol": 4.19, "LDA": 4.16}}, "non-polar orthorhombic (Pbcn)": {"search": "PET-MAD relaxed 2 starts, of which 2 kept this phase, and r²SCAN+rVV10 refined 1.", "r²SCAN+rVV10": {"a_b_c_A": [5.336, 5.614, 4.827], "angles_deg": [87.7, 90.0, 90.0], "volume_per_cation_site_A3": 36.11, "by_element": {"Hf": {"coordination": 5.9, "bond_A": 2.077, "bader_charge_e": 2.74}, "O": {"coordination": 2.9, "bond_A": 2.078, "bader_charge_e": -1.37}}, "mean_stress_in_the_plane_GPa": -2.8}, "r²SCAN": {"a_b_c_A": [5.352, 5.639, 4.83], "angles_deg": [87.7, 90.0, 90.0]}, "PBEsol": {"a_b_c_A": [5.333, 5.616, 4.829], "angles_deg": [87.7, 90.0, 90.0]}, "LDA": {"a_b_c_A": [5.286, 5.554, 4.801], "angles_deg": [87.7, 90.0, 90.0]}, "gap_eV": {"r²SCAN+rVV10": 5.24, "r²SCAN": 5.2, "PBEsol": 4.61, "LDA": 4.66}}, "best-oriented polar": {"search": "PET-MAD relaxed 2 starts, of which 2 kept this phase, and r²SCAN+rVV10 refined 1.", "r²SCAN+rVV10": {"a_b_c_A": [5.336, 5.063, 5.025], "angles_deg": [92.0, 90.0, 90.0], "volume_per_cation_site_A3": 33.91, "by_element": {"Hf": {"coordination": 6.7, "bond_A": 2.141, "bader_charge_e": 2.73}, "O": {"coordination": 3.4, "bond_A": 2.141, "bader_charge_e": -1.37}}, "mean_stress_in_the_plane_GPa": 7.2}, "r²SCAN": {"a_b_c_A": [5.352, 5.08, 5.037], "angles_deg": [92.0, 90.0, 90.0]}, "PBEsol": {"a_b_c_A": [5.333, 5.06, 5.023], "angles_deg": [92.0, 90.0, 90.0]}, "LDA": {"a_b_c_A": [5.286, 5.013, 4.981], "angles_deg": [92.1, 90.0, 90.0]}, "gap_eV": {"r²SCAN+rVV10": 4.94, "r²SCAN": 4.98, "PBEsol": 4.35, "LDA": 4.32}}}, "r²SCAN+rVV10_structure_of_the_polar_phase": {"cell_A": [[10.671, 0.0, 0.0], [0.0, 10.048, -0.165], [0.0, -0.19, 10.124]], "fractional_positions": {"Hf": "0.0174 0.0083 0.9994; 0.0174 0.0083 0.4994; 0.9841 0.2417 0.2506; 0.9841 0.2417 0.7506; 0.0174 0.5083 0.9994; 0.0174 0.5083 0.4994; 0.9841 0.7417 0.2506; 0.9841 0.7417 0.7506; 0.2325 0.0083 0.2494; 0.2325 0.0082 0.7494; 0.2659 0.2417 0.0006; 0.2659 0.2417 0.5006; 0.2325 0.5083 0.2494; 0.2325 0.5083 0.7494; 0.2659 0.7417 0.0006; 0.2659 0.7417 0.5006; 0.5174 0.0083 0.9994; 0.5174 0.0083 0.4994; 0.4841 0.2417 0.2506; 0.4841 0.2417 0.7506; 0.5174 0.5083 0.9994; 0.5174 0.5083 0.4994; 0.4841 0.7417 0.2506; 0.4841 0.7417 0.7506; 0.7325 0.0082 0.2494; 0.7325 0.0082 0.7494; 0.7659 0.2417 0.0006; 0.7659 0.2417 0.5006; 0.7325 0.5082 0.2494; 0.7325 0.5083 0.7494; 0.7659 0.7417 0.0006; 0.7659 0.7417 0.5006", "O": "0.1371 0.1423 0.1248; 0.1129 0.1423 0.3748; 0.1371 0.1423 0.6248; 0.1129 0.1423 0.8748; 0.0666 0.4075 0.1776; 0.1833 0.4075 0.4277; 0.0666 0.4075 0.6776; 0.1833 0.4075 0.9277; 0.1371 0.6423 0.1248; 0.1129 0.6423 0.3748; 0.1371 0.6423 0.6248; 0.1129 0.6423 0.8748; 0.0666 0.9075 0.1776; 0.1833 0.9075 0.4277; 0.0666 0.9075 0.6776; 0.1833 0.9075 0.9277; 0.3862 0.1058 0.1234; 0.3638 0.1057 0.3734; 0.3862 0.1058 0.6234; 0.3638 0.1057 0.8734; 0.3181 0.3405 0.1797; 0.4319 0.3405 0.4297; 0.3181 0.3405 0.6797; 0.4319 0.3405 0.9297; 0.3862 0.6058 0.1234; 0.3638 0.6057 0.3734; 0.3862 0.6058 0.6234; 0.3638 0.6057 0.8734; 0.3181 0.8405 0.1797; 0.4319 0.8405 0.4297; 0.3181 0.8405 0.6797; 0.4319 0.8405 0.9297; 0.6371 0.1423 0.1248; 0.6129 0.1423 0.3748; 0.6371 0.1423 0.6248; 0.6129 0.1423 0.8748; 0.5666 0.4075 0.1776; 0.6833 0.4075 0.4277; 0.5666 0.4075 0.6776; 0.6833 0.4075 0.9277; 0.6371 0.6423 0.1248; 0.6129 0.6423 0.3748; 0.6371 0.6423 0.6248; 0.6129 0.6423 0.8748; 0.5666 0.9075 0.1776; 0.6833 0.9075 0.4277; 0.5666 0.9075 0.6776; 0.6833 0.9075 0.9277; 0.8862 0.1058 0.1234; 0.8638 0.1057 0.3734; 0.8862 0.1058 0.6234; 0.8638 0.1057 0.8734; 0.8181 0.3405 0.1797; 0.9319 0.3405 0.4297; 0.8181 0.3405 0.6797; 0.9319 0.3405 0.9297; 0.8862 0.6058 0.1234; 0.8638 0.6057 0.3734; 0.8862 0.6058 0.6234; 0.8638 0.6058 0.8734; 0.8181 0.8405 0.1797; 0.9319 0.8405 0.4297; 0.8181 0.8405 0.6797; 0.9319 0.8405 0.9297"}}, "notes_on_the_results": {"doubts": ["The cell that is listed as tetragonal is so only on average. It has distorted with the cell's own period, and only 0% of the Hf and Zr that could have eight bonds keep them. An undistorted tetragonal phase would lie higher."]}, "run_times": ["one phase's search with PET-MAD, and its r²SCAN+rVV10 relaxations in our DFT code, 5 runs (96 atoms): 79 to 106 s each on 4 vCPUs (AMD EPYC).", "tighter r²SCAN+rVV10 relaxations of the phases in our DFT code, 7 runs (96 atoms): 50 to 144 s each on 8 vCPUs (AMD EPYC, Intel Xeon).", "one phase's r²SCAN+rVV10 relaxations in our DFT code as a clamped film, with starts and steps from PET-MAD, 6 runs (96 atoms): 83 to 516 s each on 4 vCPUs (AMD EPYC).", "r²SCAN+rVV10 single points in our DFT code, with a search for lower electronic states and Bader charges (96 atoms): 1,428 s on 8 vCPUs (AMD EPYC).", "the phases, bands and saddle relaxed again in r²SCAN, in our DFT code, with steps from PET-MAD (96 atoms): 2,636 s on 8 vCPUs (AMD EPYC).", "tighter r²SCAN relaxations of the phases in our DFT code (96 atoms): 1,705 s on 8 vCPUs (Intel Xeon).", "r²SCAN single points in our DFT code, with a search for lower electronic states (96 atoms): 736 s on 16 vCPUs (Intel Xeon).", "the phases, bands and saddle relaxed again in PBEsol, in our DFT code, with steps from PET-MAD (96 atoms): 1,507 s on 8 vCPUs (AMD EPYC).", "tighter PBEsol relaxations of the phases in our DFT code (96 atoms): 442 s on 8 vCPUs (Intel Xeon).", "PBEsol single points in our DFT code, with a search for lower electronic states (96 atoms): 155 s on 16 vCPUs (Intel Xeon 6975P-C).", "the phases, bands and saddle relaxed again in LDA, in our DFT code, with steps from PET-MAD (96 atoms): 3,944 s on 8 vCPUs (Intel Xeon).", "tighter LDA relaxations of the phases in our DFT code (96 atoms): 1,225 s on 8 vCPUs (Intel Xeon).", "LDA single points in our DFT code, with a search for lower electronic states (96 atoms): 161 s on 16 vCPUs (Intel Xeon).", "HSE06 single points in our DFT code, with a search for lower electronic states (96 atoms): 4,072 s on 16 vCPUs (Intel Xeon).", "r²SCAN+rVV10 single points in our DFT code, with a search for lower electronic states (96 atoms): 139 s on 16 vCPUs (AMD EPYC)."]}